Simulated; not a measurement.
{"material": "amorphous SiO₂/largely crystalline HfO₂ with an oxide layer of 75% Ti and 25% Sn", "family": "dipole layers between amorphous silica and largely crystalline hafnia", "design": {"dopant": "Sn", "codopant": "Ti", "share": 75}, "added_cations_1e14_per_cm2": {"Sn": 1.81, "Ti": 5.44}, "method": "Learned potentials made this structure. NEP89 quenched the two films, and PET-MAD relaxed them, and then, with every mass set to 25 u, melted the middle of the stack at 5000 K, held it at 3200 K for 4.5 ps, cooled it to 1400 K in 9 ps and then to 100 K, and relaxed it. r²SCAN at 500 eV (PAW, Γ point, dipole correction) then relaxed it for up to 12 steps, towards 0.12 eV/Å. Atoms tagged 0 stayed where the potentials put them, and those tagged 2 moved as one body. The undoped stacks' and crystalline oxides' values were calculated beforehand in the DFT code, with the same PAW files. A threshold shift is the vacuum step of a blank, which is the same stack with a layer of HfO₂, less this stack's.", "check_against_measurements": "This method missed its check: for six elements, differences between mean shifts were 0.32 V off, where 0.25 was allowed and predicting no change gives 0.44. That supports a large change's direction, and not its size. The other quantities are unchecked. No measured shift was compared for Sn. Measured with Ti alone, in other stacks: about +0.25 V for 1 nm of its oxide (Maeng et al., Applied Physics Letters 96, 082905, 2010).", "limits": "There is no silicon channel, gate metal or fixed charge, and the layer was put at the interface by hand. The potentials have no explicit long-range electrostatics. PET-MAD's energies favour large dipoles more than r²SCAN's do, so it probably exaggerates differences between layers. The slab's free faces can set its gap. The melt's height is fixed by an assumed volume for each oxide, which the added thickness mostly repeats.", "note": "This is one small glass. Its step scatters from glass to glass by 0.6 to 1.2 V, depending on the layer, so only the mean of many is a prediction. A state's shares are as the DFT code divides it among the atoms, and another division would give other shares.", "zero_of_the_shifts": "The blank only adds HfO₂ to HfO₂, which should shift nothing, yet its vacuum step lies 0.26 ± 0.05 V from that of the stack with no layer, for an unknown cause. So the zero of these shifts is unsure by about that much, and those from the blank were mostly more negative than the measured ones. This layer's mean shift is negative from the blank and positive from the stack with no layer, so the calculation doesn't show which way it moves a threshold.", "threshold_shift_of_all_cells_V": {"mean": -0.15, "standard_error": 0.065, "cells": 123, "mean_from_the_stack_with_no_layer": 0.126}, "r2SCAN": {"vacuum_step_hafnia_less_silica_eV": -2.044, "slab_gap_eV": 3.083, "highest_filled_state_shares": {"O": 0.95, "Si": 0.03, "Hf": 0.01, "Ti": 0.01, "Sn": 0.0}, "lowest_empty_state_shares": {"O": 0.26, "Si": 0.0, "Hf": 0.04, "Ti": 0.6, "Sn": 0.09}, "threshold_shift_V": 0.364, "largest_force_left_eV_per_angstrom": 0.079, "dopants": {"Sn": {"effective_coordination_number": 5.18, "oxygen_bond_angstrom": 2.06, "share_of_its_oxygens_on_Si": 0.09, "share_of_its_oxygens_on_Hf": 0.64}, "Ti": {"effective_coordination_number": 4.42, "oxygen_bond_angstrom": 1.885, "share_of_its_oxygens_on_Si": 0.2, "share_of_its_oxygens_on_Hf": 0.68}}, "Si_O_Si_bridges": 44, "oxygens_on_one_Si": 8, "O_O_bonds": 0}, "structure_from_the_learned_potentials": {"cell_angstrom": [10.5, 10.5, 29.0], "elements": "O O Si O O Si O Si Si O O O Si O O O O O O O O O O Si O O O O O Si Si O Si Si O O O O Si O O O O Si Si O Si Si Si O O Si Si O Si O O O Si O O O Si O Si O O Si O O O Si O O Hf O O O Hf O Hf O O O O O O Hf O O Hf O O O O O Hf O Hf O Hf O Hf O Hf Hf O Hf Hf Hf O Hf O O Hf O O Hf O Hf O Hf O O O O O O O O Hf Hf O Hf O O O O Hf O Hf O O O O O O Ti Sn O O Ti O Ti Ti O O O O Sn O Ti Ti O O O O O", "tags": "101110010000011110111100011001100101111000100010100000101101001000011010121221211211122112111121122211222212222121212122112212211112111222211212111111111111111111111111", "positions_angstrom": [[6.398, 6.871, 10.786], [4.267, 9.809, 8.733], [1.733, 1.783, 11.334], [9.921, 4.012, 13.412], [0.302, 2.507, 11.165], [1.011, 0.326, 6.686], [6.202, 9.382, 6.813], [7.659, 10.334, 12.062], [4.406, 6.244, 7.155], [1.91, 1.123, 5.584], [3.037, 5.492, 7.545], [6.726, 3.792, 5.125], [10.164, 8.204, 6.573], [1.28, 6.66, 9.72], [8.706, 10.011, 13.299], [2.226, 9.225, 10.426], [8.748, 3.899, 11.127], [7.624, 4.59, 7.543], [1.374, 0.479, 12.212], [6.096, 9.959, 12.364], [2.582, 2.828, 12.232], [2.572, 1.238, 10.027], [8.337, 10.475, 7.803], [10.288, 6.881, 9.115], [7.386, 8.302, 8.852], [2.094, 4.147, 9.361], [8.082, 9.128, 11.065], [5.408, 3.419, 7.407], [9.9, 5.67, 8.109], [2.013, 9.508, 12.032], [4.962, 9.026, 13.063], [10.489, 1.35, 7.391], [3.357, 1.663, 6.111], [2.068, 5.421, 10.426], [8.288, 2.269, 6.472], [0.934, 4.986, 11.539], [3.593, 5.912, 10.932], [3.595, 4.518, 14.046], [7.69, 7.753, 10.312], [9.252, 4.658, 5.621], [2.946, 2.609, 7.392], [0.332, 9.541, 5.96], [4.933, 7.444, 12.745], [2.288, 4.052, 7.721], [7.985, 3.82, 6.153], [8.599, 2.178, 9.107], [7.86, 2.733, 10.419], [4.647, 9.438, 7.192], [2.76, 10.269, 9.288], [0.233, 6.815, 5.938], [1.908, 10.267, 7.91], [6.268, 4.406, 8.396], [8.918, 1.454, 7.71], [4.84, 5.424, 5.789], [2.905, 3.102, 13.796], [10.433, 8.205, 8.187], [0.982, 8.566, 12.847], [6.56, 3.597, 9.798], [7.622, 9.087, 7.467], [9.105, 6.93, 10.232], [4.16, 0.255, 6.339], [5.475, 5.844, 8.363], [10.236, 3.9, 11.825], [4.175, 7.852, 6.945], [10.364, 5.351, 6.577], [8.543, 8.26, 6.414], [1.026, 4.237, 6.719], [5.109, 6.235, 11.643], [3.509, 9.61, 12.638], [4.233, 2.712, 5.195], [7.641, 1.39, 11.412], [5.255, 3.833, 5.81], [10.17, 4.151, 16.274], [6.727, 0.778, 23.814], [6.977, 2.404, 19.754], [6.73, 4.277, 23.824], [1.475, 0.776, 23.815], [2.574, 8.173, 16.444], [2.771, 9.518, 23.446], [10.348, 8.71, 15.705], [6.894, 5.832, 19.853], [9.497, 2.525, 22.055], [0.315, 0.735, 20.075], [6.8, 2.532, 14.929], [8.134, 4.057, 19.828], [9.168, 7.777, 23.867], [6.775, 6.024, 21.863], [4.225, 4.324, 18.476], [5.553, 4.231, 20.236], [6.772, 9.527, 21.857], [1.69, 6.15, 19.635], [0.331, 4.47, 20.1], [2.868, 1.021, 19.962], [7.617, 4.219, 17.285], [6.776, 2.534, 21.861], [2.96, 7.941, 19.446], [9.48, 4.603, 18.318], [1.523, 6.022, 21.863], [2.774, 2.521, 23.449], [6.727, 7.779, 23.816], [6.771, 9.54, 19.688], [7.756, 1.675, 17.77], [8.023, 9.524, 23.441], [4.243, 9.52, 22.055], [0.109, 0.775, 22.341], [8.024, 2.523, 23.445], [5.374, 2.569, 18.397], [8.024, 6.024, 23.448], [2.772, 6.019, 23.45], [0.109, 7.774, 22.342], [3.917, 7.771, 23.873], [4.236, 0.747, 18.468], [3.922, 4.27, 23.875], [5.075, 9.461, 14.624], [5.358, 7.772, 22.345], [5.623, 5.878, 18.315], [4.246, 6.022, 22.062], [9.487, 0.63, 18.427], [1.475, 7.771, 23.818], [0.112, 4.275, 22.345], [2.845, 4.258, 19.929], [1.672, 9.542, 19.718], [9.168, 0.772, 23.866], [9.495, 9.526, 22.05], [5.58, 0.713, 20.144], [3.916, 0.766, 23.868], [1.526, 2.531, 21.862], [6.096, 7.73, 20.247], [0.341, 6.211, 18.073], [8.135, 0.731, 20.029], [5.543, 4.001, 14.108], [5.363, 4.274, 22.349], [10.363, 2.675, 18.406], [1.553, 2.628, 19.708], [4.937, 1.11, 16.517], [4.248, 2.524, 22.062], [1.522, 9.522, 21.859], [9.171, 4.273, 23.869], [5.357, 0.772, 22.343], [5.166, 9.402, 18.345], [9.532, 7.756, 17.629], [1.479, 4.274, 23.823], [8.261, 9.268, 18.302], [9.496, 6.024, 22.059], [0.522, 7.81, 20.255], [2.483, 0.129, 15.233], [2.457, 2.796, 17.767], [9.924, 8.645, 13.852], [4.096, 7.675, 17.683], [5.642, 4.881, 12.326], [8.497, 6.504, 18.924], [4.207, 0.514, 14.993], [2.577, 10.227, 17.914], [1.537, 9.598, 16.426], [6.592, 5.791, 16.453], [0.292, 9.379, 18.147], [7.131, 5.224, 14.681], [1.752, 2.781, 14.883], [5.503, 7.194, 16.287], [9.187, 5.248, 14.772], [8.54, 6.511, 16.349], [0.93, 2.643, 16.507], [6.578, 2.669, 16.658], [0.214, 0.991, 16.612], [3.07, 5.9, 17.995], [9.376, 6.979, 13.744], [4.269, 2.13, 14.004], [5.29, 4.244, 16.276]]}, "structure_after_r2SCAN": {"cell_angstrom": [10.5, 10.5, 29.0], "elements": "O O Si O O Si O Si Si O O O Si O O O O O O O O O O Si O O O O O Si Si O Si Si O O O O Si O O O O Si Si O Si Si Si O O Si Si O Si O O O Si O O O Si O Si O O Si O O O Si O O Hf O O O Hf O Hf O O O O O O Hf O O Hf O O O O O Hf O Hf O Hf O Hf O Hf Hf O Hf Hf Hf O Hf O O Hf O O Hf O Hf O Hf O O O O O O O O Hf Hf O Hf O O O O Hf O Hf O O O O O O Ti Sn O O Ti O Ti Ti O O O O Sn O Ti Ti O O O O O", "tags": "101110010000011110111100011001100101111000100010100000101101001000011010121221211211122112111121122211222212222121212122112212211112111222211212111111111111111111111111", "positions_angstrom": [[6.4, 6.977, 10.793], [4.267, 9.809, 8.733], [1.788, 1.874, 11.265], [9.927, 4.057, 13.365], [0.334, 2.56, 11.122], [1.011, 0.326, 6.686], [6.202, 9.382, 6.813], [7.7, 10.381, 12.018], [4.406, 6.244, 7.155], [1.91, 1.123, 5.584], [3.037, 5.492, 7.545], [6.726, 3.792, 5.125], [10.164, 8.204, 6.573], [1.29, 6.68, 9.694], [8.743, 10.115, 13.267], [2.227, 9.284, 10.422], [8.76, 3.93, 11.089], [7.624, 4.59, 7.543], [1.466, 0.603, 12.206], [6.151, 9.96, 12.302], [2.655, 2.958, 12.103], [2.608, 1.284, 9.974], [8.337, 10.475, 7.803], [10.288, 6.881, 9.115], [7.386, 8.302, 8.852], [2.1, 4.157, 9.362], [8.166, 9.173, 11.041], [5.408, 3.419, 7.407], [9.9, 5.67, 8.109], [2.071, 9.622, 12.013], [5.001, 9.075, 13.025], [10.489, 1.35, 7.391], [3.357, 1.663, 6.111], [2.081, 5.452, 10.401], [8.288, 2.269, 6.472], [0.943, 5.036, 11.521], [3.596, 5.969, 10.894], [3.635, 4.668, 13.959], [7.722, 7.795, 10.311], [9.252, 4.658, 5.621], [2.946, 2.609, 7.392], [0.332, 9.541, 5.96], [4.901, 7.492, 12.735], [2.288, 4.052, 7.721], [7.985, 3.82, 6.153], [8.599, 2.178, 9.107], [7.862, 2.761, 10.4], [4.647, 9.438, 7.192], [2.774, 10.3, 9.27], [0.233, 6.815, 5.938], [1.908, 10.267, 7.91], [6.268, 4.406, 8.396], [8.918, 1.454, 7.71], [4.84, 5.424, 5.789], [2.969, 3.25, 13.662], [10.433, 8.205, 8.187], [1.054, 8.684, 12.839], [6.557, 3.606, 9.795], [7.622, 9.087, 7.467], [9.114, 6.937, 10.237], [4.16, 0.255, 6.339], [5.475, 5.844, 8.363], [10.249, 3.942, 11.776], [4.175, 7.852, 6.945], [10.364, 5.351, 6.577], [8.543, 8.26, 6.414], [1.026, 4.237, 6.719], [5.101, 6.315, 11.596], [3.579, 9.72, 12.59], [4.233, 2.712, 5.195], [7.641, 1.432, 11.396], [5.255, 3.833, 5.81], [10.252, 4.312, 16.149], [6.895, 0.985, 23.652], [7.12, 2.618, 19.597], [6.898, 4.485, 23.662], [1.644, 0.983, 23.653], [2.709, 8.357, 16.313], [2.939, 9.726, 23.284], [10.44, 8.854, 15.596], [7.024, 6.04, 19.693], [9.665, 2.733, 21.893], [0.465, 0.924, 19.912], [6.874, 2.692, 14.802], [8.272, 4.264, 19.686], [9.337, 7.985, 23.705], [6.943, 6.232, 21.701], [4.356, 4.519, 18.318], [5.701, 4.433, 20.069], [6.94, 9.735, 21.695], [1.82, 6.343, 19.467], [0.474, 4.678, 19.934], [3.016, 1.228, 19.812], [7.684, 4.409, 17.174], [6.944, 2.741, 21.699], [3.11, 8.144, 19.283], [9.605, 4.802, 18.176], [1.692, 6.229, 21.701], [2.942, 2.729, 23.286], [6.896, 7.986, 23.654], [6.91, 9.745, 19.527], [7.89, 1.868, 17.617], [8.191, 9.732, 23.279], [4.412, 9.728, 21.893], [0.278, 0.983, 22.179], [8.192, 2.731, 23.283], [5.491, 2.756, 18.252], [8.192, 6.232, 23.286], [2.941, 6.227, 23.288], [0.277, 7.982, 22.18], [4.085, 7.979, 23.711], [4.366, 0.935, 18.32], [4.09, 4.477, 23.713], [5.141, 9.561, 14.569], [5.526, 7.979, 22.183], [5.723, 6.115, 18.172], [4.414, 6.229, 21.9], [9.621, 0.813, 18.283], [1.644, 7.979, 23.656], [0.281, 4.482, 22.183], [2.985, 4.446, 19.769], [1.812, 9.733, 19.559], [9.336, 0.979, 23.704], [9.663, 9.733, 21.887], [5.73, 0.915, 19.983], [4.084, 0.974, 23.706], [1.694, 2.739, 21.7], [6.24, 7.94, 20.089], [0.467, 6.406, 17.912], [8.28, 0.949, 19.88], [5.589, 4.142, 14.02], [5.531, 4.481, 22.187], [10.478, 2.864, 18.27], [1.692, 2.82, 19.541], [5.035, 1.295, 16.365], [4.417, 2.732, 21.899], [1.69, 9.73, 21.697], [9.34, 4.48, 23.707], [5.526, 0.979, 22.181], [5.299, 9.597, 18.183], [9.661, 7.948, 17.474], [1.647, 4.482, 23.661], [8.398, 9.467, 18.156], [9.664, 6.232, 21.897], [0.669, 8.007, 20.096], [2.588, 0.301, 15.089], [2.56, 2.987, 17.608], [9.97, 8.761, 13.771], [4.239, 7.845, 17.53], [5.672, 4.952, 12.227], [8.619, 6.703, 18.769], [4.314, 0.662, 14.852], [2.692, 10.441, 17.762], [1.656, 9.774, 16.291], [6.713, 5.964, 16.308], [0.427, 9.552, 18.001], [7.205, 5.384, 14.543], [1.812, 2.91, 14.736], [5.624, 7.37, 16.124], [9.257, 5.382, 14.642], [8.662, 6.645, 16.217], [1.017, 2.816, 16.372], [6.678, 2.826, 16.536], [0.326, 1.156, 16.482], [3.185, 6.092, 17.842], [9.431, 7.091, 13.615], [4.34, 2.288, 13.866], [5.38, 4.426, 16.157]]}, "run_times": ["melt and quench of 2 cells with the learned potential PET-MAD, 64 runs (168 atoms): 2,200 to 5,316 s each on 4 vCPUs (AMD EPYC, Intel Xeon).", "r²SCAN relaxation, 128 runs (168 atoms): 105 to 1,274 s each on 16 vCPUs (AMD EPYC, Intel Xeon).", "HSE06 single point, 4 runs (168 atoms): 670 to 1,073 s each on 16 vCPUs (AMD EPYC, Intel Xeon)."]}